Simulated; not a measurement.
{"formula": "KSrCoH6", "space_group": "F-43m", "property": "point defect", "of": {"defect": "interstitial Sr"}, "method": {"name": "r²SCAN supercell at one k-point, searched from several starting structures in PBEsol, corrected for its size, and set against HSE06's band edges", "program": "VASP 6.6.1, with our DFT code for the band edges and the permittivity, and pydefect 0.10.1 for the correction"}, "notes": ["Charges from +2 to 0 were calculated, in a supercell of 72 atoms whose images lie 10.7 Å apart. There, at one mean-value k-point, away from Γ, VASP relaxed six defect structures with PBEsol, and then, with r²SCAN, the best at each charge that the defect held. A relaxation stops, often at its first step in the second functional, once it is predicted to gain under 4 meV more in the first or 8 meV in the second, and that gain is counted. One that runs out of steps may have up to 50 meV left. The size correction (after Kumagai and Oba) uses a static permittivity of 7.7.", "Only its likeliest places were calculated, so a lower one may have been missed. Only the nearest neighbours are listed, so longer bonds may be left out. HSE06 may make the gap of a non-magnetic compound of Co far too wide, as it does pyrite's by over 1 eV, so levels may lie nearer one edge or both than is given. The edges' error also passes into the formation energies of charged states, and of those with a shallow or localised carrier.", "The remaining notes are on the crystal's structure and ground state.", "The gap in r²SCAN is typically 20 to 30% too narrow, by our tests."], "caution": "Some of these results are doubtful; see the notes after them.", "values": {"host_band_gap_eV": 4.38, "stable_charges": [2, 1], "further_charges_may_be_stable": true, "transition_levels": [{"charges": "+2/+1", "above_valence_band_eV": null, "below_conduction_band_eV": null}], "formation_energy_with_fermi_level_at_valence_band_top_eV": {"+2": -4.09, "+1": null}, "formation_energy_with_fermi_level_in_mid_gap_eV": 0.29, "growth_for_these_energies": {"chemical_potentials_from_elements_at_0_K_eV": {"Sr": -0.96}, "in_equilibrium_with": ["elemental Co", "solid KH from the Materials Project", "solid Sr₂CoH₆ (structure by analogy)"]}}, "structure": {"cell": {"a": 7.536}, "sites": [["K", "4a", 0, 0, 0], ["Sr", "4b", 0.5, 0.5, 0.5], ["Co", "4c", 0.25, 0.25, 0.25], ["H", "24g", 0.0448, 0.25, 0.25]], "relaxed_in": "r²SCAN", "starting_structure": "a calculated one, made by putting other elements into a structure from the Materials Project or the Crystallography Open Database and relaxing it with the learned potential PET-OMat"}, "ground_state": {"method": "r²SCAN", "program": "our DFT code", "energy_above_hull_meV_per_atom": 0, "magnetic_order": "none"}, "notes_on_the_results": {"notes": ["Aligned by the mean electrostatic potential, HSE06's valence-band top lies 1.50 eV below r²SCAN's, and its conduction-band bottom 0.50 eV above r²SCAN's, whose gap is 2.37 eV with the supercell's settings. Unless it is said below, a deep level stays put while those edges move, so its depth changes by that edge's shift.", "The level (+2/+1) isn't settled: at a charge of +1, no state was found that holds its electron, but with a calculated band mass of 0.85 free-electron masses that would be bound too tightly for a hydrogen-like model. It isn't known whether the defect can turn negative.", "At a charge of +2, it has 6 H at 2.21 to 2.24 Å.", "By these energies the crystal can't form from H₂ at 1000 K and 1 bar (−0.71 eV for H), so the growth that needs the least of that gas is taken, whether or not it is the best. From its element at 0 K, whatever else that would form, it costs 0.96 eV less.", "These further numbers aren't settled. With a calculated band mass of 0.85 free-electron masses, a hydrogen-like model would bind the electron at a charge of +1 by roughly 0.79 eV, though it doesn't hold for so tight an orbit.", "Whether a charge more negative than +1 is stable isn't known, since that turns on an energy that this method can't give.", "These numbers aren't settled, and are only for information. With the Fermi level at the valence-band top, the formation energy came out at 0.04 eV or less at a charge of +1 and 4.21 eV or less at 0. A bound isn't a run's energy, but that of the next charge with a weakly bound carrier added.", "With the Fermi level less than 2.04 eV above the valence-band top its energy is below zero, so it would form until it had pushed the Fermi level back."], "on_the_method": {"known_error": "This sort of defect wasn't checked systematically, but donors' levels deeper than 0.1 eV were 0.4 eV from measured ones on average, and anion vacancies' 0.6 eV; formation energies were 0.5 eV off for Schottky and Frenkel pairs, nearly all in halides, and a like calculation of neutral oxygen vacancies was 0.8 eV off."}}, "run_times": {"this_property": ["Our DFT code, r²SCAN single point (9 atoms, 5×5×5 k-mesh): 6 s on 4 vCPUs (Intel Xeon).", "Our DFT code, HSE06 single point with band energies (9 atoms, 5×5×5 k-mesh, bands at 2 k-points): 15 s on 16 vCPUs (Intel Xeon).", "Our DFT code, r²SCAN single point with band energies (9 atoms, 6×6×6 k-mesh, bands at 4 k-points): 9 s on 4 vCPUs (Intel Xeon).", "Our DFT code, r²SCAN DFPT Γ-point phonons, permittivity and Born charges with their ground state (9 atoms, 5×5×5 k-mesh, further k-points of its own for the field's response): 47 s on 4 vCPUs (Intel Xeon).", "pydefect, finite-size charge corrections, 5 runs: 2 to 3 s each on 4 vCPUs (AMD EPYC), summing to 11 s.", "Its runs, timed or not, include those on the perfect crystal, and any on an element, but not those behind its hull of competing phases."]}}